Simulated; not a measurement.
{"formula": "PdPt5Te12", "space_group": "C2/m", "property": "relaxed structure and formation energy", "method": {"name": "r²SCAN+rVV10", "program": "our DFT code", "known_error": "On layered crystals in our tests, it missed measured formation enthalpies by 0.08 eV per atom and volumes by 1.9% on average. Its competing phases and elements may have used any of our builds. Put on one zero, their energies agreed within 0.13 meV per atom in nine of ten, but about one magnetic run in fifty ended in another state."}, "notes": ["A learned potential took the relaxation's first steps, and DFT finished it. No distortion of lower symmetry was looked for, except any that an order of spins or orbitals brings, so the crystal may be unstable against one.", "The values with spin–orbit coupling rest on a further run, with no atom moved. All the others leave it out. In our tests on six compounds, our DFT code and VASP differed by 0.01 eV per atom on average in the coupling's effect on the formation energy.", "The hull is built from a list of measured and predicted phases of these elements, in the same method. Most of those were relaxed by a learned potential and then loosely by DFT, which in a few left the potential's cell as it was.", "In our tests the cohesive energies of 22 transition metals missed by 0.4 eV per atom on average, and a compound carries its elements' errors in proportion.", "The states at the Fermi level are averaged over about 0.1 eV.", "A label such as Pt1 counts that element's sites, in the structure's order.", "The formation energy is relative to fcc Pd (ferromagnetic in r²SCAN+rVV10, unlike the real metal; the moments lower that metal by about 10 meV per Pd atom), fcc Pt and trigonal Te.", "Our list of phases has no other structure of this formula, so none was compared."], "values": {"formation_energy_eV_per_atom": -0.398, "energy_above_hull_meV_per_atom": 16, "cohesive_energy_eV_per_atom": 4.02, "band_gap_eV": 0.0, "states_at_fermi_level_per_eV_per_atom": 0.37, "unenhanced_sommerfeld_coefficient_mJ_per_K2_per_mol_of_atoms": 0.88, "density_g_per_cm3": 9.22, "volume_Å3_per_atom": 26.16, "magnetic_order": "none", "formation_energy_with_spin_orbit_eV_per_atom": -0.378, "band_gap_with_spin_orbit_eV": 0.0, "states_at_fermi_level_with_spin_orbit_per_eV_per_atom": 0.39, "dimensions_of_bonding": 2, "is_polar": false, "nearest_neighbours_Å": {"Pt–Te": 2.68, "Pd–Te": 2.71}, "neighbours": {"Pd": "6 Te at 2.71 Å [PdTe₆ octahedron, angles 84 to 96°]", "Pt1, Pt2 and Pt3": "6 Te at 2.68 to 2.69 Å [PtTe₆ octahedron, angles 84 to 96°]", "Te1 and Te3": "3 Pt at 2.68 to 2.69 Å", "Te2 and Te4": "2 Pt at 2.69 Å and 1 Pd at 2.71 Å"}, "shortest_distances_of_other_pairs_Å": {"Pt–Pt": 4.0, "Pd–Pt": 4.0}, "lowest_mixture_of_other_formulas": [{"formula": "PtTe2", "space_group": "P-3m1", "share_of_atoms": 0.5, "formation_energy_eV_per_atom": -0.427, "structure_is_from": "the Materials Project"}, {"formula": "PdPt2Te6", "space_group": "P-31m", "share_of_atoms": 0.5, "formation_energy_eV_per_atom": -0.401, "structure_is_from": "Alexandria"}], "energy_above_that_mixture_meV_per_atom": 16}, "structure": {"cell": {"a": 6.926, "b": 11.992, "c": 11.566, "beta": 101.45}, "sites": [["Pd", "2a", 0, 0, 0], ["Pt", "2d", 0, 0.5, 0.5], ["Pt", "4g", 0, 0.3334, 0], ["Pt", "4h", 0, 0.1666, 0.5], ["Te", "4i", 0.1271, 0, 0.3788], ["Te", "4i", 0.2943, 0, 0.8772], ["Te", "8j", 0.126, 0.3331, 0.3777], ["Te", "8j", 0.2082, 0.1676, 0.123]], "relaxed_in": "r²SCAN+rVV10", "before_relaxation": {"source": "a calculated one from the Alexandria database", "space_group": "C2/m", "cell": {"a": 7.017, "b": 12.159, "c": 11.632, "beta": 101.44}, "sites": [["Pd", "2a", 0, 0, 0], ["Pt", "2d", 0, 0.5, 0.5], ["Pt", "4g", 0, 0.3335, 0], ["Pt", "4h", 0, 0.1666, 0.5], ["Te", "4i", 0.1276, 0, 0.3797], ["Te", "4i", 0.2947, 0, 0.8787], ["Te", "8j", 0.1265, 0.333, 0.3786], ["Te", "8j", 0.2073, 0.1677, 0.1216]]}}, "notes_on_the_results": {"notes": ["Through its 6 Te, Pd shares edges with 6 Pt. Through their 6 Te, Pt1 and Pt3 each share edges with 6 Pt. Through its 6 Te, Pt2 shares edges with 3 Pd and 3 Pt.", "The strongest bonds, judged by their lengths, form layers, and the shortest contact between those is Te–Te at 3.69 Å.", "The relaxed crystal is itself among the listed phases, one from Alexandria.", "No lower state came from starting with parallel spins."]}, "run_times": {"relaxation_and_ground_state": ["The learned potential PET-MAD, first guess at the structure, which DFT may not use (18 atoms): 12 s on 4 vCPUs (Intel Xeon).", "Our DFT code, r²SCAN+rVV10 single point, 4 runs (18 atoms): from 7 s (24 k-points, spin-polarised) to 15 s (63 k-points, spin-polarised, light settings) on 16 vCPUs, summing to 40 s.", "Our DFT code, r²SCAN+rVV10 relaxation, 2 runs (18 atoms): 25 s (196 k-points, 4 steps) and 76 s (81 k-points, 7 steps) on 16 vCPUs.", "Our DFT code, r²SCAN+rVV10 single point with band energies (18 atoms, 135 k-points, bands at 170 k-points): 91 s on 16 vCPUs (Intel Xeon).", "Our DFT code, r²SCAN+rVV10 single point with density of states (18 atoms, 45 k-points, 360-point k-mesh for the density of states): 18 s on 16 vCPUs (AMD EPYC).", "Our DFT code, r²SCAN+rVV10+SOC single point with density of states (18 atoms, 45 k-points, 360-point k-mesh for the density of states): 2.9 min on 16 vCPUs (Intel Xeon).", "Together these used 1.9 vCPU-hours."]}}